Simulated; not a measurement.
{"property": "migration barrier of a dopant or an impurity", "host": "In2O3", "host_structure": "bixbyite", "guest": "F", "defect": "interstitial F", "charge": -1, "unpaired_electrons": 0, "choice_of_charge": "A rough first look in r²SCAN tried the charges +1 and −1. This one was taken as the lowest of those over part of the gap. It needn't be the stable one at a given Fermi level.", "definition": "The highest point of the lowest path that was found on which the guest can travel without end in at least one direction, counted from the defect's lowest form (a form is a relaxed local minimum), at a fixed charge and spin. As for diffusion in equilibrium, the path needn't pass through that form, though a guest that starts there has to get out of it first. The guest may take a host atom's site while that atom stays beside it (within 3.3 Å for the lowest form, unless the path has a lower one, and about 4.7 Å on the way, or 0.3 Å more in the larger cell). It leaves out the energy to form the defect, and any trapping at others.", "method": "Plane-wave PAW DFT in our DFT code, on the host's r²SCAN lattice, with the supercell fixed and all atoms free. Forms were relaxed from many starts and joined by climbing-image elastic bands, in r²SCAN at 420 eV, in 80 sites with one mean-value k-point. The search then went on from its low forms and hops in 320 sites with one mean-value k-point. In all it took 85 relaxations and 39 bands in r²SCAN. r²SCAN's barrier is from single points on the deciding structures, at 520 eV with 2×2×2 k-points. HSE06's adds to each of those the change from r²SCAN to HSE06 in the 80-site cell, where both relaxed the forms and the bands. HSE06 had no search of its own. The barrier has no spin polarisation. Single points at 420 eV, with the searches' k-points, then tested the lowest form and the highest saddle against r²SCAN's triplet and, if that lay under 2.5 eV above, against a start with opposite spins. Warnings about magnetism can come from those. A charged cell has a uniform background, and no correction, which would nearly cancel in a barrier. There is no zero-point, thermal, spin–orbit or added dispersion term.", "known_errors": "Against measured barriers of interstitials, r²SCAN missed 13 in covalent semiconductors, mostly silicon, by 0.11 eV on average (at worst 0.75 too low); 5 of H, Li and He in TiO₂, SnO₂ and In₂O₃ by 0.42 eV on average (at worst 1.15 too low); and 10 loosely measured ones, most in nitrides, by 0.43 eV on average (at worst 1.15 too low). HSE06 did about as well. None was of a halogen or in HfO₂, ZrO₂ or Al₂O₃, and a measured barrier can include trapping or be along a harder direction. The search can miss a lower form or path. A second one, with other random starts and twice the effort, moved 3 of 97 barriers by over 0.1 eV. VASP, on the same structures, came within 0.02 eV of 18 r²SCAN barriers of closed-shell defects in hosts with a gap, on average, and 0.11 at worst.", "migration_barrier_eV": {"r2SCAN": 1.77, "HSE06": 1.78}, "r2SCAN_barrier_is_for_travel": "in all three dimensions", "directions": {"about": "These are r²SCAN's as relaxed, and those by extent count from form A. Directions and planes are in the conventional cell, and stand for their equivalents, which together may span more dimensions than one path does. All but the lowest had a lighter search, and so are upper bounds.", "r2SCAN_barriers_by_extent_of_travel_eV": {"in all three dimensions": 1.77}}, "path": {"about": "Structures and energies here are r²SCAN's as relaxed, before the final single points, and energies count from form A. A letter stands for all of a form's copies by symmetry, and a hop may be taken either way. Up to five of the lowest forms are listed, with those on the path. Other atoms than those named may lie well off their sites.", "forms": {"A": {"r2SCAN_energy_eV": 0.0, "is": "F between the sites. Nearest to the guest are 4 In at 2.23 to 2.41 Å and 6 O at 2.45 to 2.55 Å."}, "B": {"r2SCAN_energy_eV": 0.87, "is": "F 0.6 Å from a site of O, with a displaced O atom 2.6 Å from it. Nearest to the guest are 3 In at 2.11 to 2.24 Å and 2 O at 2.57 to 2.61 Å."}, "C": {"r2SCAN_energy_eV": 1.13, "is": "F 0.5 Å from a site of O, with a displaced O atom 2.6 Å from it. Nearest to the guest are 3 In at 2.13 to 2.34 Å, 2 O at 2.56 to 2.58 Å and 1 In at 2.62 Å."}, "D": {"r2SCAN_energy_eV": 1.7, "is": "F between the sites. Nearest to the guest are 1 In at 2.13 Å, 6 O at 2.28 to 2.50 Å and 4 In at 2.44 to 2.51 Å."}}, "hops": [{"hop": 1, "between": ["A", "D"], "largest_moves": "F by 2.4 Å", "r2SCAN_energies_along_it_eV": [0.0, 0.31, 0.92, 1.24, 1.53, 1.77, 1.72, 1.7], "is_the_highest": true}], "a_sequence_of_hops_that_repeats": [1, 1], "at_the_highest_saddle": "Nearest to the guest are 3 In at 2.18 to 2.29 Å, 3 O at 2.26 to 2.29 Å and 3 O at 2.54 to 2.63 Å."}, "r2SCAN_as_relaxed_by_sites_in_the_supercell_eV": {"80": 1.71, "320": 1.77, "80, for the larger cell's form and saddle": 1.71}, "structures": {"about": "The cells are the host's r²SCAN ones. The atoms are those within 4.5 Å of the guest, in Å from it, as r²SCAN relaxed them. The saddle needn't lie beside the lowest form.", "space_group": "Ia-3 (206)", "conventional_cell_ang": [[10.157, 0.0, 0.0], [0.0, 10.157, 0.0], [0.0, 0.0, 10.157]], "supercell_ang": [[-10.157, 10.157, 10.157], [10.157, -10.157, 10.157], [10.157, 10.157, -10.157]], "lowest_form": ["F 0.00 0.00 0.00", "In 1.03 -1.41 -1.38", "In -1.41 1.38 -1.03", "In 1.39 1.03 1.41", "In -1.39 -1.39 1.39", "O 2.38 -0.59 0.10", "O -0.59 -0.10 -2.38", "O -0.10 2.38 0.59", "O -2.55 -0.11 0.02", "O -0.02 -2.55 0.11", "O -0.11 -0.02 2.55", "O 2.24 -0.04 -2.64", "O -0.04 2.64 -2.24", "O 2.64 2.24 0.04", "In 0.71 1.06 -3.64", "In 3.64 0.71 -1.06", "In 1.06 3.64 -0.71", "O -0.14 -2.88 -2.65", "O -2.88 2.65 0.14", "O 2.65 -0.14 2.88", "O -2.79 -2.87 0.49", "O -2.87 -0.49 2.79", "O -0.49 -2.79 2.87", "In -1.46 -3.68 -1.08", "In -3.68 1.08 1.47", "In 1.08 -1.46 3.68", "In -1.49 -1.49 -3.66", "In -1.49 3.66 1.49", "In 3.66 -1.49 1.49", "In -4.02 -1.47 -0.74", "In 0.74 -4.02 1.48", "In -1.47 0.74 4.02", "O 2.63 -2.81 -2.19", "O -2.81 2.19 -2.63", "O 2.19 2.63 2.81", "O -2.91 -2.46 -2.29", "O -2.46 2.29 2.91", "O 2.29 -2.91 2.46"], "highest_saddle": ["F 0.00 0.00 0.00", "In -0.28 -0.04 -2.16", "In -0.20 -2.22 0.28", "O 1.57 -1.36 -0.88", "O -1.47 1.49 -0.86", "In 2.20 -0.05 0.65", "O 0.67 1.49 1.61", "O -1.62 -1.48 -1.28", "O -1.79 -1.02 1.55", "O 1.04 -1.43 1.95", "In -2.81 -0.01 -0.03", "In -0.32 0.00 2.83", "In -0.33 2.86 0.33", "O 3.33 0.96 -0.87", "O 1.03 1.36 -3.15", "O 0.66 -1.39 -3.63", "O 1.02 3.62 -1.25", "O 0.63 -3.88 -0.81", "O -1.72 0.93 -3.56", "In 1.97 -2.72 -2.32", "O 3.42 1.38 1.89", "O -1.25 -3.75 1.41", "In 2.57 2.51 -2.21", "In -2.57 2.56 -2.25", "In 1.91 2.55 2.90", "O 3.82 -1.39 1.46", "O -3.97 0.95 1.50", "O -1.67 1.41 3.84", "O -1.67 3.65 1.89", "O 1.11 0.94 4.25"]}, "warnings_in_any_run_including_those_set_aside": {"cutoff_below_recommended": "The cutoff of 420 eV is below the recommended 500 eV.", "neb_end_point": "The last end point is at least 1.550 eV higher than another geometry on the same side of the energy maximum, so the barrier from this end point is underestimated.", "lost_moment": "An atom or the cell lost its initial magnetic moment."}, "run_times": ["a first look at one charge, with several r²SCAN relaxations side by side, in our DFT code (81 atoms): 195 s on 16 vCPUs (AMD EPYC).", "a stretch of the search, which is many r²SCAN relaxations and elastic bands, in our DFT code, 2 runs (81 atoms): 234 to 3,207 s each on 16 vCPUs (AMD EPYC).", "r²SCAN single point, in our DFT code, 2 runs (81 atoms): 16 to 21 s each on 16 vCPUs (AMD EPYC).", "a stretch of the search, which is many r²SCAN relaxations and elastic bands, in our DFT code (321 atoms): 6,293 s on 32 vCPUs (AMD EPYC).", "r²SCAN single point, at the higher cutoff and on the finer mesh, in our DFT code, 2 runs (321 atoms): 543 to 556 s each on 16 vCPUs (AMD EPYC).", "relaxations in r²SCAN and then in HSE06, in our DFT code (81 atoms): 86 s on 16 vCPUs (AMD EPYC).", "elastic bands in r²SCAN and then in HSE06, with their ends' relaxations, in our DFT code (81 atoms): 365 s on 16 vCPUs (AMD EPYC).", "HSE06 single point, in our DFT code (81 atoms): 52 s on 16 vCPUs (AMD EPYC).", "r²SCAN single points that test a closed shell against spin-polarised states, in our DFT code (321 atoms): 651 s on 32 vCPUs (AMD EPYC).", "r²SCAN and HSE06 single points that test a closed shell against spin-polarised states, in our DFT code, 2 runs (81 atoms): 214 to 219 s each on 16 vCPUs (AMD EPYC)."]}